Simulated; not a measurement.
{"formula": "La3TiN4", "space_group": "Pmn2_1", "property": "plasma frequency and Fermi velocity", "method": {"name": "r²SCAN", "program": "The DFT code and BoltzTraP2 26.3.1", "known_error": "In our tests on 28 metals, its plasma frequencies missed the measured ones by 13% in the median and were mostly too high, most of all in the magnets Fe and FeSn, at 1.7 and 2.6 times the measured."}, "notes": ["BoltzTraP2 interpolated the bands from 140 irreducible k-points. The sums over the Fermi surface are at 300 K, without spin–orbit coupling. The plasma frequency is Drude's, unscreened. All electrons are taken to have one mean free path λ, which isn't calculated. Correlations that make electrons heavier are left out.", "These are the figures of the magnetic order that is given, and can change much with that order."], "caution": "The crystal's structure or ground state is in some doubt; see the notes after the results.", "structure": {"cell": {"a": 7.585, "b": 7.051, "c": 5.593}, "sites": [["La", "2a", 0, 0.1288, 0], ["La", "4b", 0.2424, 0.3429, 0.4937], ["Ti", "2a", 0, 0.8251, 0.5223], ["N", "2a", 0, 0.0994, 0.4763], ["N", "2a", 0, 0.8053, 0.8636], ["N", "4b", 0.2228, 0.6985, 0.4381]], "relaxed_in": "r²SCAN", "starting_structure": "a calculated one from the Alexandria database"}, "values": {"plasma_frequency_eV": 1.3, "rms_fermi_velocity_1e5_m_per_s": 2.47, "resistivity_times_mean_free_path_1e-16_ohm_m2": 81.2, "lowest_plasma_frequency_eV": 1.1, "highest_plasma_frequency_eV": 1.58, "resistivity_times_mean_free_path_along_best_axis_1e-16_ohm_m2": 57.7, "resistivity_times_mean_free_path_along_worst_axis_1e-16_ohm_m2": 120, "spin_polarisation_of_current_percent": -23}, "ground_state": {"method": "r²SCAN", "program": "dft", "energy_above_hull_meV_per_atom": 93, "magnetic_order": "ferromagnetic", "kind_of_order_is_decided_in_this_method": false}, "notes_on_the_results": {"notes": ["The plasma frequency is 1.58 eV along c, 1.15 along a and 1.10 along b, with a root mean square of 1.30.", "The resistivity times λ is 57.7 × 10⁻¹⁶ Ω m² along c, 88.6 along a and 120 along b, with a harmonic mean of 81.2.", "The mean plasma frequency is 0.80 eV for the majority spin and 1.02 eV for the minority spin, which add in squares. In these sums the two spins have 0.15 and 0.05 states per eV and atom, with root-mean-square velocities of 1.77 and 3.93 × 10⁵ m/s. With one relaxation time, the current's spin polarisation is 23%, in favour of the minority spin.", "The remaining notes are on the crystal's structure and ground state.", "The magnetic order is undecided, since a rougher run with opposed spins, which are slight within the atomic spheres, ended near or below parallel spins and wasn't followed up. DFT often gives a metal weak moments that the real one lacks, so this one's may not be real."]}, "run_times": {"this_property": ["r²SCAN single point with band energies, 3 runs (16 atoms, 300 k-points, spin-polarised): from 52 s (bands at 54 k-points) to 2.0 min (bands at 320 k-points) on 16 vCPUs (AMD EPYC), summing to 4.3 min.", "BoltzTraP2, band interpolation and Boltzmann transport, 2 runs (16 atoms, 11 bands): 3 s (140 irreducible k-points) and 4 s (54 irreducible k-points) on 4 vCPUs (AMD EPYC).", "Together these used 70 vCPU-minutes."]}}